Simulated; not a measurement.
{"formula": "Nb2VPt", "space_group": "P4_2/mmc", "property": "optical response and colour of a metal", "method": {"name": "r²SCAN", "program": "dft", "known_error": "In our tests on 21 metals, its reflectance near 633 nm missed the measured one by 4 percentage points in the median, but by 19 to 28 in copper, TiN and AuAl₂, and in an earlier test by 38 in VN."}, "notes": ["The spectrum is that of independent particles, without local fields or spin–orbit coupling. The free electrons' damping isn't calculated, but taken as 0.1 eV. The transitions between bands are smeared by 0.1 eV, and their lifetimes, which would smooth peaks and dips, are left out.", "A reflectance is a flat surface's at normal incidence, and the colour is that of its mirror reflection in daylight. They and ε are means over polarisations. The film is free-standing and has that mean ε, and the sunlight is AM1.5G. The sphere is far smaller than the wavelength, and a value for a range is a mean over photon energy.", "These are the figures of the magnetic order that is given, and can change much with that order. The plasma energy and colour can be far off if the moments are false.", "The lowest plasmon is taken as the first energy at which ε₁ rises through zero with an ε₂ under 2, or under 5 if that zero is sharp. The strongest peak of energy loss can lie far higher. Over 8 eV ε₁ often grazes zero, so the plasmon can be many eV wide, and another zero could have counted. Its energy hasn't been tested against measurement.", "The remaining notes are on the crystal's structure and ground state.", "r²SCAN can give a metal moments that are too large, or that the real one lacks, and can choose the wrong order."], "structure": {"cell": {"a": 5.089, "c": 5.068}, "sites": [["Nb", "4j", 0.2506, 0, 0], ["V", "2f", 0.5, 0.5, 0.25], ["Pt", "2c", 0, 0.5, 0]], "relaxed_in": "r²SCAN", "starting_structure": "a calculated one from the Open Quantum Materials Database"}, "values": {"unscreened_plasma_energy_of_free_electrons_eV": 2.74, "least_unscreened_plasma_energy_over_polarisations_eV": 2.44, "polarisation_of_plasmon_and_onset": "across c", "lowest_plasmon_eV": 13.71, "interband_onset_eV": null, "reflectance_percent": {"450 nm": 63, "550 nm": 64, "633 nm": 64, "650 nm": 65}, "permittivity_at_633_nm": {"ε1": -4.8, "ε2": 34}, "interband_ε2": {"0.5 eV": 119, "0.75 eV": 76, "1 eV": 65, "1.25 eV": 52, "1.5 eV": 47, "2 eV": 34, "3 eV": 18, "5 eV": 12}, "plasmonic_quality_−ε1/ε2_at_633_nm": 0.14, "colour_CIELAB": {"L*": 84, "a*": 0, "b*": 1, "C*": 1}, "sunlight_absorbed_by_an_opaque_piece_percent": 34, "daylight_through_a_10_nm_film_percent": 14, "width_of_hyperbolic_range_eV": 0.0, "absorption_of_a_small_sphere_in_water_um2_per_um3": {"400 to 700 nm": 11, "700 to 1350 nm": 3.0}, "mean_interband_ε2_from_800_to_2500_nm": 68}, "ground_state": {"method": "r²SCAN", "program": "dft", "energy_above_hull_meV_per_atom": 24, "magnetic_order": "antiferromagnetic"}, "notes_on_the_results": {"notes": ["The free electrons' plasma energy is 2.74 eV (2.9 across c and 2.4 along c). The plasmon is given for light polarised across c, where the crystal conducts best. That polarisation's ε₁ first rises through zero at 0.34 eV, but with an ε₂ of 175 that is too damped to count as a plasmon. The lowest zero that is sharp, or has little loss, is the plasmon at 13.71 eV.", "For light polarised across c, the ε₂ of the transitions between bands is already over 1 at 0.3 eV, the lowest energy that is looked at, so no onset is given. A clear window, in which it stays under 1 just above the plasmon, is looked for only where the plasmon lies under 5 eV.", "At 633 nm, by axis, ε is −8.0 + 34i across c and 1.6 + 35i along c. Depending on the polarisation, it reflects 66% across c and 61% along c, a contrast of 5 points.", "The absorption of a small sphere of it in water has no strong, clear peak between 0.5 and 5 eV, but rises to 45 μm² per μm³ by 5 eV. The sphere's plasmon needs ε₁ near −3.5 and a small ε₂.", "From 0.57 eV to 2.02 eV, ε₁ is negative for one polarisation and positive for another, and that is the widest of several such stretches. But to count as hyperbolic it has to be larger in size than ε₂ in both, and no such range is 0.05 eV wide. Within that stretch it comes nearest at 1.76 eV, where ε is −11 + 39i across c and 4.9 + 34i along c."]}, "run_times": {"this_property": ["r²SCAN single point with independent-particle optics (8 atoms, 686 k-points, 138 bands, k·p interpolation between the k-points, spin-polarised): 3.6 min on 4 vCPUs (Intel Xeon)."]}}